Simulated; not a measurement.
{"subject": "Diffusion of one Mo adatom on Ru(0001) with W in a quarter of its top layer", "series": ["Adatoms on Ru(0001) with W in a quarter of its top layer, in which the adatom changes", "Mo adatoms on Ru(0001), with a solute in a quarter of its top layer, in which the solute changes"], "substrate": "The cell has Ru₆₀W₄ and one adatom, in 10.79 × 10.79 Å at 60°, and is 21.9 Å high. It was cut from the hcp crystal (a = 2.697 Å in r²SCAN+rVV10, and r²SCAN+rVV10's c/a of 1.577), with close-packed rows along x, and its lowest 32 atoms are held. The added element's arrangement is a chosen model, p(2×2), and wasn't compared with others, such as mixed, clustered or misfitted ones. The clean slab was relaxed in each semilocal method, also from one random shake, which found nothing lower by over 0.02 eV. No other reconstruction was tried, whatever the real face does.", "method": {"r²SCAN+rVV10": "Plane-wave PAW in the DFT code, with a cutoff of 450 eV (the middle of a smooth one), 3 × 3 k-points centred on Γ, Gaussian smearing of 0.15 eV extrapolated to zero, and a dipole correction. Sites and saddles were run without spin, unless a test of each found a lower magnetic state. Each site and saddle is converged to 0.03 eV/Å on DFT's own forces, and each saddle's DFT curvature along its path is negative or nearly zero, unless a doubt says otherwise. Forces had an SCF tolerance of 1e-6 eV an atom, which is looser than the default. Each energy had the default, and the program's search for lower electronic states.", "PBEsol": "Converged in the same way at its own lattice constant (-0.2%), with a cutoff of 420 eV. Its points began at r²SCAN+rVV10's, and it had no search of its own for other sites or paths.", "RPBE": "Converged in the same way at its own lattice constant (+1.4%), with a cutoff of 420 eV. Its points began at r²SCAN+rVV10's, and it had no search of its own for other sites or paths.", "search": "The learned potential PET-MAD-S v1.6.0 and then PET-OMAD-S v1.0.0, corrected to this case's 13 r²SCAN+rVV10 points, proposed the structures. From 9 unlike places it found 3 sites and traced 1 path between sites, and 1 exchange with one surface atom, of which DFT followed the lowest if it came within about 0.6 eV of the hops. Every energy here is DFT's, but which sites a saddle joins, and the stability of each point in other directions, rest on that corrected potential. An exchange that DFT didn't follow can still end far below the adatom's lowest site.", "left_out": "The energies have no zero-point or thermal part, and no spin–orbit coupling. The cell is neutral, and the surface has no defects but those named."}, "known_errors": ["No measurement on a strained, capped, alloyed or partly covered metal was compared. Against 87 measured barriers on flat faces, mostly of metals, r²SCAN+rVV10's median error is 26% (0.08 eV), more often too high than too low, which misses our mark of 20%. Between cases that share an adatom or a substrate and differ by over 0.1 eV, it has the right order in 169 of 186 pairs, with a mean error of 47% of the mean difference. The measurements have errors too, and those of different laboratories sometimes differ severalfold. On the 67 that all three have, the median errors are 25% in r²SCAN+rVV10, 26% in PBEsol and 19% in RPBE.", "Against 26 measured adsorption energies of metal atoms, nearly all on metals, r²SCAN+rVV10's median error is 26% (0.53 eV; always guessing the measured median gives 15%), and it binds too strongly in 21. That misses our mark of 10%.", "A harder search from other starts, begun on another potential, was made for 24 random cases of this sort. It changed none of 31 barriers by over 0.03 eV, and 2 more had a value in only one of the searches. Rearranged structures are only met by chance, and it met one over 0.1 eV below the usual search's lowest in 1 of those cases. In one its lowest site was 1.6 eV (20%) higher.", "In 15 random cases on flat metals, two more layers with a finer k-mesh and more vacuum changed barriers by a mean of 0.01 eV (2% of their mean size) and at most 0.03 eV, and adsorption energies by a mean of 0.04 eV (1% or less of their mean size) and at most 0.14 eV. In 1 case the larger cell gave no barrier. In one more the two cells' lowest sites were unlike structures, 2.8 eV apart.", "In 11 random cases on flat metals, a wider cell changed barriers by a mean of 0.01 eV (3% of their mean size) and at most 0.07 eV, and adsorption energies by a mean of 0.04 eV (1% of their mean size) and at most 0.11 eV. In one more the two cells' lowest sites were unlike structures, 1.1 eV apart."], "meanings": "An adsorption energy is from the clean slab and the free atom, and is negative where the atom binds. A barrier for hopping is the highest saddle on the lowest route that was found from the adatom's lowest site to a copy of it, less that site's energy. A structure counts as rearranged, and not as a site, if an atom of the slab has left its place, or if the adatom lies over 2 Å below where it would touch the slab from above (by covalent radii).", "energies_eV": {"barrier for hopping, in the easiest direction": {"r²SCAN+rVV10": 0.922, "PBEsol": 0.931, "RPBE": 0.828}, "adsorption energy": {"r²SCAN+rVV10": -5.209, "PBEsol": -6.264, "RPBE": -4.931}}, "agreement_between_methods": ["The barrier for hopping spans 0.103 eV among these 3 methods, or 12% of their mean size.", "The adsorption energy spans 1.333 eV among these 3 methods, or 24% of their mean size.", "They agree on the sign of each energy that more than one of them gives."], "rates_per_second": {"about": "At 25, 100, 250 and 400 °C, for crossing one copy of that saddle from the site that its barrier counts from, by transition-state theory with no tunnelling or recrossing. Every method takes r²SCAN+rVV10's prefactors, which treat the adatom alone, on a held slab, as a quantum harmonic oscillator. The prefactors haven't been checked against measurements, and an error of 0.1 eV in a barrier changes a rate 49-fold at 25 °C and 5.6-fold at 400 °C.", "hopping, in the easiest direction": {"prefactor": "3.4e12, 3.4e12, 3.4e12, 3.3e12 (from vibrations of 3.6, 3.6 and 7.7 THz at the site, and 4.0 and 7.5 THz across the saddle)", "r²SCAN+rVV10": "8.8e-4, 1.2e0, 4.4e3, 4.2e5", "PBEsol": "6.2e-4, 9.0e-1, 3.6e3, 3.6e5", "RPBE": "3.4e-2, 2.2e1, 3.5e4, 2.1e6", "fastest_over_slowest": "55, 25, 9.8, 5.9"}}, "routes_in_r²SCAN+rVV10": {"barrier for hopping, in the easiest direction": "Routes of this height span the whole plane. On the corrected potential one of them has 2 moves, of 2.7 and 2.7 Å, and advances by (-2.7, 4.7) Å."}, "sites_and_saddles_in_r²SCAN+rVV10": {"lowest site": {"place": "an hcp hollow (above an atom of the second layer)", "nearest_neighbours_A": "3 Ru at 2.33", "height_over_the_clean_slab's_outermost_atom_A": 1.76, "most_displaced_atom_of_the_slab": "Ru, by 0.13 Å", "adatom's_Bader_charge_e": 0.5, "adatom's_Hirshfeld_moment_muB": 0.0, "change_in_the_work_function_eV": -0.71, "atoms_around_the_adatom_A": "Mo 0.00 0.00 0.00; Ru 0.00 1.63 -1.67; Ru -1.41 -0.82 -1.67; Ru 1.41 -0.82 -1.67; W -2.71 1.56 -1.75; W 2.71 1.56 -1.75; W 0.00 -3.13 -1.75; Ru 0.00 0.00 -3.85"}, "saddle of the hop": {"energy_over_the_lowest_site_eV": 0.922, "place": "0.3 Å from a bridge", "nearest_neighbours_A": "1 Ru at 2.23, 1 W at 2.43, 1 Ru at 2.68", "height_over_the_clean_slab's_outermost_atom_A": 1.83, "most_displaced_atom_of_the_slab": "W, by 0.14 Å", "adatom's_Bader_charge_e": 0.32, "adatom's_Hirshfeld_moment_muB": 0.0, "change_in_the_work_function_eV": -0.66, "adatom's_rough_share_of_the_motion_along_the_path": 0.95, "atoms_around_the_adatom_A": "Mo 0.00 0.00 0.00; Ru 1.30 0.26 -1.80; W -1.62 0.27 -1.79; Ru -0.15 -2.05 -1.72; Ru -0.15 2.59 -1.77; Ru 2.54 -2.08 -1.83; Ru -2.86 -2.09 -1.82; Ru -0.15 1.04 -3.91; Ru 2.58 2.61 -1.83"}, "other site 1": {"energy_over_the_lowest_site_eV": 0.375, "place": "0.2 Å from an hcp hollow (above an atom of the second layer)", "nearest_neighbours_A": "2 Ru at 2.33, 1 W at 2.53", "height_over_the_clean_slab's_outermost_atom_A": 1.8, "most_displaced_atom_of_the_slab": "W, by 0.12 Å", "adatom's_Bader_charge_e": 0.34, "adatom's_Hirshfeld_moment_muB": 0.0, "change_in_the_work_function_eV": -0.67, "atoms_around_the_adatom_A": "Mo 0.00 0.00 0.00; Ru -0.17 1.54 -1.74; Ru 1.25 -0.91 -1.73; W -1.59 -0.92 -1.74; Ru 2.55 1.47 -1.77; Ru -2.85 1.48 -1.78; Ru -0.15 -3.21 -1.78; Ru -0.17 -0.10 -3.89"}}, "clean_surface": {"work_function_eV": {"r²SCAN+rVV10": 5.21, "PBEsol": 5.2, "RPBE": 4.87}, "top_layer's_d_band_centre_from_the_Fermi_level_eV": {"r²SCAN+rVV10": {"Ru": -1.48, "W": -0.19}}}, "free_atom": {"moment_muB": {"r²SCAN+rVV10": 6.0, "PBEsol": 6.0, "RPBE": 6.0}}, "run_times": ["r²SCAN+rVV10 relaxation of a bulk metal in the DFT code (2 atoms): 12 s on 8 vCPUs (AMD EPYC).", "r²SCAN+rVV10 relaxation of a clean slab (64 atoms): 611 s on 16 vCPUs (AMD EPYC).", "search for sites and paths on the learned potential PET-MAD-S v1.6.0 (65 atoms): 278 s on 8 vCPUs (AMD EPYC).", "r²SCAN+rVV10 single points that steer the search in the DFT code, 3 runs (65 atoms): 302 to 341 s each on 16 vCPUs (AMD EPYC, Intel Xeon).", "search for sites and paths on the learned potential PET-OMAD-S v1.0.0, corrected to the DFT points so far, 2 runs (65 atoms): 100 to 201 s each on 8 vCPUs (AMD EPYC).", "r²SCAN+rVV10 points that settle a minimum, and its search for lower states, in the DFT code, 2 runs (65 atoms): 1,302 to 2,463 s each on 16 vCPUs (Intel Xeon).", "r²SCAN+rVV10 points that settle a saddle, and its search for lower states, in the DFT code (65 atoms): 1,201 s on 16 vCPUs (Intel Xeon).", "r²SCAN+rVV10 single point of a clean slab, with the search for lower states, in the DFT code (64 atoms): 986 s on 16 vCPUs (AMD EPYC).", "r²SCAN+rVV10 states of a free atom in the DFT code (1 atoms): 25 s on 8 vCPUs (AMD EPYC).", "r²SCAN+rVV10 single points for the adatom's vibrations in the DFT code, 2 runs (65 atoms): 243 to 396 s each on 16 vCPUs (AMD EPYC, Intel Xeon).", "PBEsol relaxation of a bulk metal in the DFT code (2 atoms): 8 s on 8 vCPUs (AMD EPYC).", "PBEsol relaxation of a clean slab, 2 runs (64 atoms): 49 to 287 s each on 16 vCPUs (AMD EPYC, Intel Xeon).", "PBEsol single point of a clean slab, with the search for lower states, in the DFT code (64 atoms): 275 s on 16 vCPUs (AMD EPYC).", "PBEsol states of a free atom in the DFT code (1 atoms): 10 s on 8 vCPUs (AMD EPYC).", "PBEsol points that settle a minimum, and its search for lower states, in the DFT code (65 atoms): 265 s on 16 vCPUs (AMD EPYC).", "PBEsol points that settle a saddle, and its search for lower states, in the DFT code (65 atoms): 297 s on 16 vCPUs (Intel Xeon).", "RPBE relaxation of a bulk metal in the DFT code (2 atoms): 8 s on 8 vCPUs (AMD EPYC).", "RPBE relaxation of a clean slab, 2 runs (64 atoms): 21 to 443 s each on 16 vCPUs (AMD EPYC).", "RPBE single point of a clean slab, with the search for lower states, in the DFT code (64 atoms): 424 s on 16 vCPUs (AMD EPYC).", "RPBE states of a free atom in the DFT code (1 atoms): 9 s on 8 vCPUs (AMD EPYC).", "RPBE points that settle a minimum, and its search for lower states, in the DFT code (65 atoms): 619 s on 16 vCPUs (Intel Xeon).", "RPBE points that settle a saddle, and its search for lower states, in the DFT code (65 atoms): 655 s on 16 vCPUs (AMD EPYC 9755)."]}